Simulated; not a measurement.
{"formula": "C11H9FN2O3", "space_group": "P-1", "property": "relaxed structure and formation energy", "method": {"name": "r²SCAN+rVV10", "program": "dft", "known_error": "On molecular and organic crystals with hydrogen in our tests, none with a Hubbard U, it put 14 formation energies 0.1 eV per atom below their measured enthalpies, and made volumes 5% too small, on average. Its competing phases and elements may have used any of our builds. Put on one zero, their energies agreed within 0.13 meV per atom in nine of ten, but about one magnetic run in fifty ended in another state."}, "notes": ["The hull is built from a list of measured and predicted phases of these elements, in the same method. Most of those were relaxed by a learned potential and then loosely by DFT, which in a few left the potential's cell as it was.", "The formation energy leaves out zero-point energy, which matters with so much hydrogen.", "The cohesive energy is relative to free atoms, and not to free molecules.", "An organic compound can lie far above the hull and still keep, since its bonds change only over high barriers.", "The groups are judged by their atoms' distances, and leave out bonds to metals.", "A label such as C1 counts that element's sites, in the structure's order.", "The formation energy is relative to graphite, H₂ molecules, O₂ molecules, N₂ molecules and F₂ molecules.", "Our list of phases has no other structure of this formula, so none was compared.", "In a crystal of molecules, the gap in r²SCAN+rVV10 was typically 35 to 45% narrower than by G₀W₀ in our tests."], "values": {"formation_energy_eV_per_atom": -0.298, "energy_above_hull_meV_per_atom": 295, "cohesive_energy_eV_per_atom": 5.1, "band_gap_eV": 3.63, "gap_is_direct": true, "least_direct_gap_eV": 3.63, "density_g_per_cm3": 1.63, "volume_Å3_per_atom": 9.27, "magnetic_order": "none", "covalent_groups_of_non_metals_per_formula_unit": {"C11H9FN2O3": 1}, "dimensions_of_bonding": 0, "is_polar": false, "nearest_neighbours_Å": {"H–O": 1.01, "C–H": 1.08, "C–O": 1.23, "C–N": 1.3, "C–F": 1.35, "C–C": 1.38}, "neighbours": {"C1 and C4": "2 H at 1.09 to 1.10 Å (105 to 106° apart) and 2 C at 1.48 to 1.52 Å (C–C–C 112°)", "C2, C3, C5 and C9": "1 H at 1.08 Å and 2 C at 1.38 to 1.40 Å (C–C–C 118 to 121°)", "C6": "1 F at 1.35 Å and 2 C at 1.38 and 1.39 Å", "C7": "3 C (2 at 1.40 and 1 at 1.46 Å)", "C8": "2 O at 1.23 and 1.31 Å (123° apart) and 1 C at 1.49 Å", "C10": "1 N at 1.30 Å, 1 O at 1.34 Å and 1 C at 1.48 Å", "C11": "2 N at 1.31 and 1.38 Å and 1 C at 1.46 Å", "H1, H2, H3, H4, H5, H6, H7 and H8": "1 C at 1.08 to 1.10 Å", "H9": "1 O at 1.01 Å, facing 1 O at 1.57 Å (O–H···O 177°)", "O1": "1 H at 1.01 Å and 1 C at 1.31 Å", "O2": "1 C at 1.23 Å", "O3": "1 C at 1.34 Å and 1 N at 1.40 Å (C–O–N 107°)", "N1": "1 C at 1.31 Å and 1 O at 1.40 Å (C–N–O 103°)", "N2": "2 C at 1.30 and 1.38 Å (103° apart)", "F": "1 C at 1.35 Å"}, "lowest_mixture_of_other_formulas": [{"formula": "NH4HCO3", "space_group": "Pccn", "share_of_atoms": 0.385, "formation_energy_eV_per_atom": -0.965, "structure_is_from": "the Materials Project"}, {"formula": "C", "share_of_atoms": 0.385}, {"formula": "NH4F", "space_group": "P-43m", "share_of_atoms": 0.231, "formation_energy_eV_per_atom": -0.962, "structure_is_from": "our own calculations"}], "energy_above_that_mixture_meV_per_atom": 295}, "structure": {"cell": {"a": 4.942, "b": 5.751, "c": 17.118, "alpha": 87.26, "beta": 91.31, "gamma": 82.72}, "sites": [["C", "2i", 0.0031, 0.1625, 0.1265], ["C", "2i", 0.0095, 0.3569, 0.6598], ["C", "2i", 0.037, 0.1894, 0.4086], ["C", "2i", 0.0969, 0.5766, 0.8809], ["C", "2i", 0.1667, 0.6415, 0.5677], ["C", "2i", 0.1836, 0.4179, 0.6028], ["C", "2i", 0.1943, 0.4703, 0.3172], ["C", "2i", 0.2166, 0.0942, 0.0686], ["C", "2i", 0.2167, 0.2428, 0.3512], ["C", "2i", 0.3071, 0.5066, 0.8237], ["C", "2i", 0.3877, 0.5292, 0.2587], ["H", "2i", 0.0337, 0.1808, 0.6865], ["H", "2i", 0.0553, 0.0131, 0.4351], ["H", "2i", 0.0712, 0.5278, 0.1259], ["H", "2i", 0.0988, 0.1119, 0.1843], ["H", "2i", 0.1631, 0.9436, 0.8796], ["H", "2i", 0.1848, 0.5263, 0.9395], ["H", "2i", 0.3101, 0.6801, 0.5234], ["H", "2i", 0.3737, 0.1103, 0.3324], ["H", "2i", 0.3987, 0.8356, 0.0161], ["O", "2i", 0.2391, 0.8724, 0.0517], ["O", "2i", 0.3619, 0.234, 0.0404], ["O", "2i", 0.3819, 0.2755, 0.8178], ["N", "2i", 0.4126, 0.7474, 0.2372], ["N", "2i", 0.44, 0.6355, 0.7779], ["F", "2i", 0.3804, 0.2513, 0.5801]], "relaxed_in": "r²SCAN+rVV10", "before_relaxation": {"source": "a measured one from the Crystallography Open Database", "space_group": "P-1", "cell": {"a": 5.055, "b": 5.905, "c": 17.967, "alpha": 85.77, "beta": 87.97, "gamma": 81.25}, "sites": [["C", "2i", 0.0043, 0.1709, 0.1273], ["C", "2i", 0.0063, 0.3568, 0.6592], ["C", "2i", 0.0425, 0.2004, 0.4065], ["C", "2i", 0.0895, 0.5731, 0.8788], ["C", "2i", 0.1588, 0.6352, 0.5696], ["C", "2i", 0.1783, 0.4177, 0.6032], ["C", "2i", 0.1978, 0.4764, 0.3174], ["C", "2i", 0.2169, 0.0991, 0.07], ["C", "2i", 0.2222, 0.2539, 0.3499], ["C", "2i", 0.3027, 0.5022, 0.8224], ["C", "2i", 0.3927, 0.5359, 0.2589], ["H", "2i", 0.0256, 0.2077, 0.6811], ["H", "2i", 0.0587, 0.0515, 0.4285], ["H", "2i", 0.0616, 0.5064, 0.1278], ["H", "2i", 0.0738, 0.1259, 0.1767], ["H", "2i", 0.1471, 0.9086, 0.8788], ["H", "2i", 0.1571, 0.5278, 0.9284], ["H", "2i", 0.2785, 0.6708, 0.5316], ["H", "2i", 0.3574, 0.1416, 0.334], ["H", "2i", 0.385, 0.84, 0.02], ["O", "2i", 0.2395, 0.8832, 0.0554], ["O", "2i", 0.3599, 0.2315, 0.0403], ["O", "2i", 0.377, 0.2763, 0.8175], ["N", "2i", 0.4151, 0.7473, 0.2378], ["N", "2i", 0.4333, 0.627, 0.777], ["F", "2i", 0.3776, 0.2552, 0.5798]]}}, "measured": ["Measured at an unlisted temperature: a = 5.055 Å, b = 5.905 Å, c = 17.967 Å, α = 85.77°, β = 87.97° and γ = 81.25° (Santos et al., Acta Crystallographica E, 2009; COD 2220557). The relaxed volume is 8.8% smaller. In the measured cell, the relaxed fractional coordinates put every atom but H within 0.10 Å of its measured place, and every H within 0.26 Å. A measured place of H is often rough, above all where it was found with X-rays, which hardly see H and put it too near the atom that it is bonded to."], "notes_on_the_results": {"notes": ["DFT reaches this structure both by itself and after a learned potential has taken the relaxation's first steps. No distortion of lower symmetry was looked for, except any that an order of spins or orbitals brings, so the crystal may be unstable against one.", "Its volume ends 9% smaller than in the measured structure from which it began. The calculation leaves out thermal and zero-point expansion.", "The strongest bonds, judged by their lengths, form separate C₁₁H₉O₃N₂F groups, and the shortest contact between those is H–O at 1.57 Å. Between atoms other than H it is O–O at 2.58 Å.", "The NH₄F in the mixture lies 11 meV per atom below a measured form, which is in space group P6_3mc (COD 2107259).", "No moments survive from a start with parallel spins.", "The band gap is direct, at the zone-boundary point k = (0.5, 0.5, 0). The conduction bands are as low at the zone-boundary point k = (0, 0.5, 0), to within 0.01 eV. Here k is in the reciprocal axes of the conventional cell."]}, "run_times": {"relaxation_and_ground_state": ["The learned potential PET-MAD, first guess at the structure, which DFT may not use (52 atoms): 27 s on 4 vCPUs (AMD EPYC).", "r²SCAN+rVV10 single point, 2 runs (52 atoms, 24 k-points, spin-polarised): 15 to 16 s each on 16 vCPUs (AMD EPYC).", "r²SCAN+rVV10 relaxation, 5 runs (52 atoms): from 11 s (24 k-points, 2 steps) to 40 s (24 k-points, 16 steps) on 16 vCPUs, summing to 2.0 min.", "r²SCAN+rVV10 single point with band energies, 2 runs (52 atoms, 24 k-points): 18 s (bands at 97 k-points) and 18 s (bands at 60 k-points) on 16 vCPUs (AMD EPYC).", "Together these used 52 vCPU-minutes."]}}